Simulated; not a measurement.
{"formula": "Ag2MgSiS4", "space_group": "I-42m", "property": "spin–orbit splittings at the band edges", "method": {"name": "r²SCAN with spin–orbit coupling", "program": "dft", "known_error": "In our tests on 11 semiconductors with no atom heavier than tellurium, r²SCAN's split-off energies were typically 5% under the measured ones (in Carrier and Wei, arXiv:cond-mat/0403409), while its gaps are usually too narrow, and its spin splittings have had only one test against measurement (Sakano et al., arXiv:1205.3005)."}, "notes": ["The bands, and so the gap, were made self-consistent with spin–orbit coupling, with no atom moved.", "Coordinates of k are in the reciprocal axes of the conventional cell.", "The remaining notes are on the crystal's structure and ground state.", "r²SCAN puts Cu's and Ag's filled d levels too high, so such a compound's gap is typically 0.6 to 1.1 eV too narrow, and can close."], "values": {"r²SCAN_gap_without_the_coupling_eV": 1.98, "r²SCAN_gap_with_the_coupling_eV": 1.98, "valence_top_at": "near k = (0.49, 0.49, 0.02)", "conduction_bottom_at": "Γ", "valence_spin_splitting_meV": 6, "valence_spin_splitting_coefficient_α_eV_Å": 0.19, "conduction_spin_splitting_meV": 0, "conduction_spin_splitting_coefficient_α_eV_Å": "under 0.05"}, "structure": {"cell": {"a": 5.467, "c": 11.603}, "sites": [["Ag", "4d", 0, 0.5, 0.25], ["Mg", "2a", 0, 0, 0], ["Si", "2b", 0, 0, 0.5], ["S", "8i", 0.2238, 0.2238, 0.3916]], "relaxed_in": "r²SCAN", "starting_structure": "a calculated one, made by putting other elements into a structure from the Materials Project or the Crystallography Open Database and relaxing it with the learned potential PET-OMat"}, "ground_state": {"method": "r²SCAN", "program": "dft", "energy_above_hull_meV_per_atom": 29, "magnetic_order": "none"}, "notes_on_the_results": {"notes": ["Without the coupling, neither edge is a threefold level that lies clear of the other bands, so no split-off energy is given.", "Spins at the valence edge: the band's two branches lie 6.4 meV apart. The edge lies 0.020 Å⁻¹ from the zone-boundary point k = (0.5, 0.5, 0), where time reversal makes them meet, and 1.7 meV higher than the band there. Near that point they part by 2αk, with a linear coefficient α of 0.19 eV Å along [1 1 0] and next to nothing across it. The spins keep mostly to one axis, along [1 −1 0]. Their component along it makes up 94% of their squared length, with each direction of k weighted by its splitting squared. By the same measure, Rashba's pattern makes up 26%. The points that are equivalent to it, or nearly, have other axes, and over them all the share is 50%.", "Spins at the conduction edge: the band's two branches lie within 1 meV of each other. Near Γ they have no splitting that is linear in k, or one with a coefficient under 0.05 eV Å."]}, "run_times": {"this_property": ["r²SCAN+SOC single point with band energies (8 atoms, 75 k-points, with a search for the band edges over many further k-points): 16 s on 16 vCPUs (AMD EPYC)."]}}